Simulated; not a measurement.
{"formula": "Sr2Ir2O7", "space_group": "Fd-3m", "property": "surface energy and work function", "of": {"face": "(1 1 1)", "terminations": ["3 O, with SrIr3 at 0.40 Å beneath it as cut", "3 O, with O at 0.35 Å beneath it as cut"]}, "method": {"name": "r²SCAN on a slab", "program": "dft"}, "notes": ["The cut breaks 8.5 Sr–O (2.26 to 2.65 Å) and 6.4 Ir–O (1.97 Å) bonds per nm², for the two new faces together.", "The slab's two sides differ, so its energy and stress are their means, and any pair of numbers is in the order of the terminations.", "The slab is bare and stoichiometric. A learned potential (PET-OMat) chose its cut and starting positions, from which r²SCAN relaxed it, with its middle held.", "The values leave out spin–orbit coupling.", "The remaining notes are on the crystal's structure and ground state.", "Without a U, r²SCAN can turn an insulating oxide or halide with moments into a metal.", "r²SCAN can give a metal moments that are too large, or that the real one lacks, and can choose the wrong order."], "caution": "Some of these results are doubtful; see the notes after them.", "values": {"mean_surface_energy_J_per_m2": null, "work_function_eV": null}, "structure": {"origin_choice": 2, "cell": {"a": 10.43}, "sites": [["Sr", "16c", 0, 0, 0], ["Ir", "16d", 0.5, 0.5, 0.5], ["O", "8a", 0.125, 0.125, 0.125], ["O", "48f", 0.433, 0.125, 0.125]], "relaxed_in": "r²SCAN", "starting_structure": "a calculated one from the Alexandria database", "slab": {"atoms": 44, "thickness_A": 12.0, "surface_cell": {"a": 7.37, "b": 7.37, "gamma": 120.0}}}, "ground_state": {"method": "r²SCAN", "program": "dft", "energy_above_hull_meV_per_atom": 70, "magnetic_order": "ferromagnetic"}, "notes_on_the_results": {"notes": ["The slab, or the cell that it's set against, may not have kept the crystal's state of spins and orbitals. So its figures are unreliable, and none is given as a value.", "The remaining notes are on the crystal's structure and ground state.", "The crystal lies 70 meV per atom above another structure of this formula, one built by analogy with a form of Sr₂Sb₂O₇, in space group Imma.", "Spin–orbit coupling takes the ground state's density of states at the Fermi level from 0.55 to 0.39 per eV per atom. So large a change may come from a sharp peak, and is then unreliable."], "on_the_method": {"known_error": "None applies, since it gives no value."}}, "run_times": {"this_property": ["The learned potential PET-OMat, first guess at the structure, which DFT may not use (22 atoms): 8 s on 4 vCPUs (Intel Xeon).", "The learned potential PET-OMat, screening and relaxations of candidate slabs, 4 runs: from 68 s to 4.2 min (both of those: at most 96 atoms, 1 face) on 16 vCPUs, summing to 11 min.", "r²SCAN relaxation in a fixed cell, 4 runs (spin-polarised, cell with vacuum): from 71 s (44 atoms, 25 k-points, 5 steps) to 5.2 min (44 atoms, 25 k-points, 21 steps) on 16 vCPUs (AMD EPYC), summing to 13 min.", "r²SCAN single point, 5 runs (spin-polarised): from 86 s (22 atoms, 832 k-points) to 4.6 min (66 atoms, 48 k-points, cell with vacuum) on 16 vCPUs (AMD EPYC), summing to 14 min.", "r²SCAN single point, 2 runs (22 atoms, spin-polarised): 72 s (704 k-points) and 80 s (864 k-points) on 16 vCPUs (AMD EPYC).", "Together these used 11 vCPU-hours.", "These runs were for 4 cuts of its faces together."]}}